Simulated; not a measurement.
{"formula": "Al8SbAs7", "space_group": "F-43m", "property": "a dopant's or impurity's charge states, levels and formation energy", "of": {"defect": "Sc on Al's site", "site": ["Al", "16e", 0.6246, 0.6246, 0.6246]}, "series": ["Guests on Al's site in Al8SbAs7 (F-43m)", "Sc on Al's site in different crystals"], "results": {"r²SCAN": {"method": {"name": "r²SCAN supercell at one k-point, searched from several starting structures in PBEsol, corrected for its size, and set against HSE06's band edges, with the energies of the states that are stable or nearly so from a larger supercell of 128 atoms at four k-points", "program": "VASP 6.6.1 for the supercells and the alignment of the band edges, and our DFT code for the host's permittivities, gap in HSE06 and competing phases, with our own scripts for the search, the relaxations and the size correction", "known_error": "As it's run here, against 16 measured levels of s and p elements on a site (12 in Si or Ge), this method was 0.09 eV off on average, or 7% of the gap (34% at worst), where guessing mid-gap is 31% off. That passed our mark. It gave no value for 2 more. The tests of the method as it's run here weren't blind: the calculation, and our rules for which values count, were refined after results on those cases had been seen, though nothing was fitted to them. Formation energies were checked only for 8 interstitial 3d metals in Si, and were 0.43 eV (16%) from measured ones on average, and mostly too low.", "formation_energies": "They are VASP's, all lowered by 0.01 eV, which is our DFT code's difference from it on single points at a charge of 0, each with its own elements. That is because VASP's PAW files here are lighter."}, "values": {"host_band_gap_in_HSE06_eV": 1.65, "stable_charges": [0], "transition_levels": [], "formation_energy_with_fermi_level_at_valence_band_top_eV": {"0": 1.3, "-1": 3.35}, "formation_energy_with_fermi_level_in_mid_gap_eV": 1.3, "growth_for_these_energies": {"favours_the_defect": "most", "chemical_potentials_from_elements_at_0_K_eV": {"Sc": -1.94, "Al": 0.0}, "in_equilibrium_with": ["the phases into which the crystal would decompose, in its place", "solid AlAs from the Materials Project", "solid ScAs from the Materials Project"]}}, "bader_charges": {"method": "Bader's partition of r²SCAN's density in our DFT code, on VASP's structures and spins, in units of e. They are usually much smaller than formal charges.", "by_the_cell's_charge": {"0": {"guest": 1.7, "atom_that_it_replaces": 2.09, "nearest_neighbours": [{"element": "As", "count": 4, "mean_charge": -2.01, "in_the_perfect_crystal": -2.09}]}}}, "second_code": {"method": "Our DFT code repeated the stable states in r²SCAN as single points on VASP's structures and spins, with its own PAW files and its own energies of the elements. It then searched each for a lower electronic state, with the spin free and the atoms held. The structures, the band edges, any change in a larger supercell and any hydrogen-like estimate are taken from the first calculation, so those aren't checked.", "formation_energy_from_the_elements_in_mid_gap": {"VASP_eV": -0.63, "dft_eV": -0.64, "difference_as_percent": -2.1}, "search_by_charge": {"0": "It found no state more than 0.05 eV lower."}}}, "HSE06": {"method": {"name": "HSE06 supercell at one k-point, with the atoms relaxed from where r²SCAN left them after a search in PBEsol, and corrected for its size, with r²SCAN's changes of energy in a larger supercell of 128 atoms at four k-points", "program": "Our DFT code, after the semilocal runs in VASP 6.6.1, with our own scripts for the search, the relaxations and the size correction", "known_error": "As it's run here, against 18 measured levels of s and p elements on a site (13 in Si or Ge), this method was 0.08 eV off on average, or 9% of the gap (36% at worst), and mostly too high, where guessing mid-gap is 32% off. That passed our mark. The tests of the method as it's run here weren't blind: the calculation, and our rules for which values count, were refined after results on those cases had been seen, though nothing was fitted to them."}, "values": {"host_band_gap_eV": 1.66, "stable_charges": [0], "transition_levels": []}}, "DD-RSH-CAM": {"method": {"name": "DD-RSH-CAM supercell at one k-point, with the atoms relaxed from where r²SCAN left them after a search in PBEsol, and corrected for its size, with r²SCAN's changes of energy in a larger supercell of 128 atoms at four k-points", "program": "Our DFT code, after the semilocal runs in VASP 6.6.1, with our own scripts for the search, the relaxations and the size correction", "known_error": "As it's run here, against 16 measured levels of s and p elements on a site (13 in Si or Ge), this method was 0.10 eV off on average, or 10% of the gap (42% at worst), and mostly too high, where guessing mid-gap is 31% off. That passed our mark. It gave no value for 2 more. The tests of the method as it's run here weren't blind: the calculation, and our rules for which values count, were refined after results on those cases had been seen, though nothing was fitted to them."}, "values": {"host_band_gap_eV": 1.78, "stable_charges": [0], "transition_levels": []}}}, "agreement": "The functionals r²SCAN, HSE06 and DD-RSH-CAM agree that this defect stays neutral, with no donor or acceptor level. These results aren't independent: the hybrids start from r²SCAN's structures and spins, or from each other's, and try no other charge, and r²SCAN takes HSE06's band edges.", "formation_energy_from_the_elements_in_mid_gap": {"about": "The guest comes from its element at 0 K, and any atom that it replaces returns to its own, so no compound limits their chemical potentials. The Fermi level is in the middle of HSE06's gap, and each method has its own lowest charge there. The elements have r²SCAN's structures and magnetic orders in each method, but for weak moments and moves worth under 0.05 eV, and any change that r²SCAN found in a larger supercell is added in each. Unless it's noted otherwise, the r²SCAN and rev-vdW-DF2 values are VASP's, shifted by our DFT code's difference from it on single points in r²SCAN. The HSE06 value comes from the same code and supercells as its levels, with no dispersion forces. The rev-vdW-DF2 value comes from single points in VASP on r²SCAN's structures and spins, at each charge within 0.5 eV of the lowest in r²SCAN. HSE06's and rev-vdW-DF2's formation energies haven't been checked against measurements. HSE06's value rests on elemental Sc, and a hybrid is poorly suited to a metal with partly filled d bands.", "r²SCAN": {"program": "VASP, shifted towards our DFT code", "charge": 0, "energy_eV": -0.64}, "HSE06": {"program": "our DFT code", "charge": 0, "energy_eV": -0.61, "by_charge_with_fermi_level_at_valence_band_top_eV": {"0": -0.61}}, "rev-vdW-DF2": {"program": "VASP, shifted towards our DFT code", "charge": 0, "energy_eV": -0.34}, "agreement": {"on_the_sign": "they agree", "spread_eV": 0.3, "spread_as_percent_of_the_mean_size": 57}}, "explaining_quantities": {"about": "These are for the first supercell, and the charges that came out stable, except those whose energy is only an estimate. Each functional relaxes from the last one's structure, and stops once it's predicted to gain under 8 meV more (16 in r²SCAN, after its first step), so distances may be a few hundredths of an Å off its own minimum, or still the last one's. One k-point can split bonds that should be equal, by as much as 6% for a soft centre in a narrow gap, and so a splitting of that size doesn't show a real distortion. A guest's move off its site may be false too. Orbitals are Kohn–Sham ones at the supercell's one k-point, which misses the band edges, and count from that functional's own valence-band top with no correction for the cell's charge, so they aren't transition levels. The nearest atoms needn't all be bonded.", "host_band_edges_on_r²SCAN's_structure_with_the_mean_potentials_aligned": {"r²SCAN": {"valence_band_top_eV": 0.0, "conduction_band_bottom_eV": 1.37}, "HSE06": {"valence_band_top_eV": -0.25, "conduction_band_bottom_eV": 1.4}}, "host_static_permittivity_in_r²SCAN_principal_values": [10.5, 10.5, 10.5], "r²SCAN": {"moments_and_shares": "within VASP's atomic spheres", "nearest_atoms_of_the_replaced_atom_Å": {"As": [2.48, 2.48, 2.48, 2.49]}, "by_charge": {"0": {"nearest_atoms_Å": {"As": [2.62, 2.62, 2.62, 2.64]}, "guest_off_its_site_Å": 0.04, "largest_move_of_a_host_atom_Å": 0.16, "the_cell's_moment_μB": 0, "highest_filled_orbital": {"eV": -0.19, "percent_on_the_guest": 1}, "lowest_empty_orbital": {"eV": 1.73, "percent_on_the_guest": 37}}}}, "HSE06": {"moments_and_shares": "Hirshfeld's and Voronoi's, in our DFT code", "nearest_atoms_of_the_replaced_atom_Å": {"As": [2.48, 2.49, 2.49, 2.49]}, "by_charge": {"0": {"nearest_atoms_Å": {"As": [2.61, 2.62, 2.62, 2.63]}, "guest_off_its_site_Å": 0.04, "largest_move_of_a_host_atom_Å": 0.14, "the_cell's_moment_μB": 0, "highest_filled_orbital": {"eV": -0.21, "percent_on_the_guest": 1}, "lowest_empty_orbital": {"eV": 2.05, "percent_on_the_guest": 9}}}}, "DD-RSH-CAM": {"moments_and_shares": "Hirshfeld's and Voronoi's, in our DFT code", "nearest_atoms_of_the_replaced_atom_Å": {"As": [2.48, 2.49, 2.49, 2.49]}, "by_charge": {"0": {"nearest_atoms_Å": {"As": [2.61, 2.62, 2.62, 2.63]}, "guest_off_its_site_Å": 0.04, "largest_move_of_a_host_atom_Å": 0.15, "the_cell's_moment_μB": 0, "highest_filled_orbital": {"eV": -0.21, "percent_on_the_guest": 1}, "lowest_empty_orbital": {"eV": 2.17, "percent_on_the_guest": 7}}}}}, "structure": {"host": {"relaxed_in": "r²SCAN", "relaxed_by": "our DFT code", "cell": {"a": 11.485}, "sites": [["Al", "16e", 0.13, 0.13, 0.13], ["Al", "16e", 0.6246, 0.6246, 0.6246], ["Sb", "4a", 0, 0, 0], ["As", "4b", 0.5, 0.5, 0.5], ["As", "24g", 0.5005, 0.25, 0.25]], "starting_structure": "an ordered model of a disordered alloy, made by putting other elements into a structure from the Materials Project or the Crystallography Open Database and relaxing it with the learned potential PET-OMat"}, "defect_in_r²SCAN": {"supercell_vectors_Å": [[0.0, 11.485, 0.0], [-11.485, 0.0, 0.0], [0.0, 0.0, 11.485]], "the_16_nearest_atoms_from_the_guest_by_charge_Å": {"0": [["As", -1.49, -1.49, -1.55], ["As", -1.49, 1.56, 1.5], ["As", 1.56, -1.49, 1.5], ["As", 1.53, 1.53, -1.52], ["Al", -2.87, -2.87, -0.04], ["Al", 0.1, -2.93, 2.82], ["Al", -2.94, 0.09, 2.82], ["Al", 0.02, -2.87, -2.92], ["Al", -2.87, 0.02, -2.92], ["Al", -2.93, 2.87, 0.03], ["Al", 2.87, -2.94, 0.03], ["Al", 0.02, 2.93, 2.88], ["Al", 2.93, 0.02, 2.88], ["Al", 0.09, 2.86, -2.98], ["Al", 2.86, 0.09, -2.97], ["Al", 2.92, 2.92, -0.04]]}}}, "notes": {"on all the methods": ["Charges from +2 to −2 were calculated, in a supercell of 64 atoms whose images lie 11.5 Å apart. There, at one mean-value k-point, away from Γ, VASP relaxed 45 defect structures with PBEsol, and then, with r²SCAN, the best at each charge that the defect held. A relaxation stops, often at its first step in the second functional, once it is predicted to gain under 4 meV more in the first or 8 meV in the second (16 after its first step), and that gain is counted. One that runs out of steps may have up to 50 meV left. The size correction (after Kumagai and Oba) uses a static permittivity of 10.5. Of the structures in PBEsol, 8 began from random distortions on the reported site, at charges of 0 and −1. Where PBEsol left other forms near the best there, the lowest few were relaxed in r²SCAN too. That stage found no clearly lower state that is counted. Each of two sites of Al had its own search through the charges. The numbers here are for the site Al2, on which the defect costs least in r²SCAN, to within 0.1 eV, in mid-gap.", "The levels on the other site are only for information, and are from r²SCAN's energies in the first supercell, counted from HSE06's valence-band top. On Al1 it costs 0.28 eV more in mid-gap, and has no level in the gap.", "An electron that might trap itself beside it wasn't sought.", "Only the nearest neighbours are listed, so longer bonds may be left out.", "An element's sites are numbered in the order in which the structure lists them.", "Every value leaves out spin–orbit coupling, which in r²SCAN narrows the host's gap by 0.13 eV (9%).", "The host was relaxed with its symmetry kept. On a coarser k-mesh that both codes took, VASP's gap with the supercell's PAW files differs from our DFT code's in HSE06 by +0.020 eV (+1.2%), and in DD-RSH-CAM by +0.085 eV (+4.8%). The conduction-band bottom is set by our DFT code's gap, so depths below it from VASP's cells would change by as much against VASP's own.", "DD-RSH-CAM's share of exact exchange comes from the electronic permittivity in r²SCAN, and wasn't made self-consistent. Fitted to the screening in the random-phase approximation on r²SCAN's bands, its inverse range is 1.18 Å⁻¹.", "The search can still miss a lower structure. In 91 settled defects of a random sample, twelve further random starting structures at each charge that they held lowered the least energy at some Fermi level by over 0.1 eV in 11, in r²SCAN's first supercell. The median of those falls was 0.4 eV (17% of the gap), and the largest 1.9 eV. Counting unstable charges too, 27 of 424 states fell by over 0.1 eV. This record's values include no such further random structures.", "To scale any error here, 0.1 eV is 6% of this crystal's gap in HSE06. The tests and other runs of ours that the methods' notes cite mostly used earlier builds of the programs."], "on r²SCAN": ["Aligned by the mean electrostatic potential, HSE06's valence-band top lies 0.25 eV below r²SCAN's, and its conduction-band bottom 0.03 eV above r²SCAN's, whose gap is 1.37 eV with the supercell's settings. Unless it is said below, a deep level stays put while those edges move, so its depth changes by that edge's shift.", "With r²SCAN, VASP also relaxed the states that are stable or nearly so in a larger supercell, of 128 atoms whose images lie 16.2 Å apart, and corrected them likewise. That changed their energies by +0.01 eV at 0. In that cell they and the perfect crystal were last relaxed with four k-points in place of one, which by itself changed their energies by up to 0.01 eV. The results include those changes, while the structures are the first cell's. Any other charge takes the change of the nearest one that was repeated. Counting from the valence-band top, the first cell alone gave no level in the gap.", "The defect is neutral at every Fermi level, with no level in the gap. No negative state was found to be stable in the gap (though the crossing (0/−1) lies only 0.40 eV inside the conduction band).", "At a charge of 0, it has 4 As at 2.63 Å, where Al had 4 As at 2.48 Å.", "These energies put the crystal 20 meV per atom above its competing phases of other formulas, which is within the functional's error, so it is taken as level with them, which narrows the chemical potentials' range or fixes them.", "Where Sc has a partly filled d or f shell, its levels are less sure, since r²SCAN misplaces such a shell.", "With the Fermi level at the valence-band top, the formation energy is 5.68 eV at a charge of −2. By these runs that charge is never stable, and in a larger cell the defect may not keep it.", "At a charge of −1, where it isn't stable, the last carriers may be the band's own, which only so small a cell holds near the defect.", "The chemical potentials rest on energies at 0 K in r²SCAN, by our DFT code, of the elements, the host and any competing phases, each relaxed within its symmetry and searched for lower magnetic states in small cells. Those phases were picked from lists of known and predicted crystals by earlier calculations and learned potentials' estimates, so one may have been missed. Unmeasured cells that seem to be only the host with a little of the guest weren't counted.", "The formation energy depends only on the difference between the two chemical potentials, and other pairs may give the same."], "on HSE06": ["Our DFT code then relaxed the perfect cell and three of the defect's structures in HSE06, on the same lattice. The perfect cell's atoms moved by up to 0.01 Å, which gained 0.00 eV, and the defect's structures were given the same moves beforehand. The valence-band top and the gap of 1.66 eV are HSE06's by our DFT code for the crystal's own cell, whose atoms were relaxed likewise, but on a k-mesh and with its symmetry kept. That widened the gap by 0.01 eV.", "At each structure's end our DFT code searched for a lower electronic state, with the net spin free. The atoms were held in that search, so it can miss a state that is lower only once they have moved. For the states that count it found none more than 0.03 eV lower.", "With r²SCAN, VASP also relaxed the states that are stable or nearly so in a larger supercell, of 128 atoms whose images lie 16.2 Å apart, and corrected them likewise. That changed their energies by +0.01 eV at 0. In that cell they and the perfect crystal were last relaxed with four k-points in place of one, which by itself changed their energies by up to 0.01 eV. HSE06 wasn't run in that cell, and its energies at those charges are given the same changes. Any other charge takes the change of the nearest one that was repeated.", "The defect is neutral at every Fermi level, with no level found in the gap. No positive state was found to be stable in the gap. No negative state was found to be stable in the gap (though the crossing (0/−1) lies only 0.35 eV inside the conduction band).", "Counting from the valence-band top, the study from r²SCAN's energies, in HSE06's gap of 1.65 eV on r²SCAN's structure, has no level in the gap.", "At a charge of 0, it has 4 As at 2.62 Å, where Al had 4 As at 2.49 Å.", "The defect's own relaxation in HSE06 gained 0.01 eV at 0, 0.02 eV at −1 and 0.02 eV at −2.", "Where Sc has a partly filled d or f shell, its levels are less sure, since its starting structures and spins come from semilocal functionals, and a hybrid too can misplace such a shell."], "on DD-RSH-CAM": ["Our DFT code then relaxed the perfect cell and three of the defect's structures in DD-RSH-CAM, on the same lattice. The perfect cell's atoms moved by up to 0.01 Å, which gained 0.00 eV, and the defect's structures were given the same moves beforehand. The valence-band top and the gap of 1.78 eV are DD-RSH-CAM's by our DFT code for the crystal's own cell, whose atoms were relaxed likewise, but on a k-mesh and with its symmetry kept. That hardly changed the gap. DD-RSH-CAM's share of exact exchange falls from 100% at short range to 12% at long range, which is the inverse of the crystal's electronic permittivity, and is half way between at 0.4 Å.", "At each structure's end our DFT code searched for a lower electronic state, with the net spin free. The atoms were held in that search, so it can miss a state that is lower only once they have moved. For the states that count it found none more than 0.03 eV lower.", "With r²SCAN, VASP also relaxed the states that are stable or nearly so in a larger supercell, of 128 atoms whose images lie 16.2 Å apart, and corrected them likewise. That changed their energies by +0.01 eV at 0. In that cell they and the perfect crystal were last relaxed with four k-points in place of one, which by itself changed their energies by up to 0.01 eV. DD-RSH-CAM wasn't run in that cell, and its energies at those charges are given the same changes. Any other charge takes the change of the nearest one that was repeated.", "The defect is neutral at every Fermi level, with no level found in the gap. No positive state was found to be stable in the gap. No negative state was found to be stable in the gap (though the crossing (0/−1) lies only 0.25 eV inside the conduction band).", "Counting from the valence-band top, the study from r²SCAN's energies, in HSE06's gap of 1.7 eV, has no level in the gap.", "At a charge of 0, it has 4 As at 2.62 Å, where Al had 4 As at 2.48 Å.", "The defect's own relaxation in DD-RSH-CAM gained 0.01 eV at 0, 0.01 eV at −1 and 0.01 eV at −2.", "Where Sc has a partly filled d or f shell, its levels are less sure, since its starting structures and spins come from semilocal functionals, and a hybrid too can misplace such a shell."]}, "run_times": ["HSE06 single point, with a search for lower states, in our DFT code (64 atoms): 121 s on 8 vCPUs (AMD EPYC).", "HSE06 relaxation, with a search for lower states, in our DFT code, 4 runs (64 atoms): 130 to 729 s each on 8 vCPUs (AMD EPYC, Intel Xeon).", "HSE06 band edges of the host in our DFT code (16 atoms): 17 s on 16 vCPUs (AMD EPYC).", "HSE06 relaxation of the host's own cell in our DFT code (16 atoms): 30 s on 8 vCPUs (AMD EPYC).", "HSE06 band edges of the host in our DFT code (16 atoms): 30 s on 8 vCPUs (AMD EPYC).", "DD-RSH-CAM single point, with a search for lower states, in our DFT code (64 atoms): 166 s on 8 vCPUs (AMD EPYC).", "DD-RSH-CAM relaxation, with a search for lower states, in our DFT code, 4 runs (64 atoms): 114 to 643 s each on 8 vCPUs (AMD EPYC, Intel Xeon).", "DD-RSH-CAM band edges of the host in our DFT code (16 atoms): 21 s on 16 vCPUs (AMD EPYC).", "DD-RSH-CAM relaxation of the host's own cell in our DFT code (16 atoms): 45 s on 8 vCPUs (AMD EPYC).", "HSE06 single point of a reference in our DFT code, 2 runs (1 to 2 atoms): 11 to 18 s each on 8 vCPUs (AMD EPYC).", "r²SCAN single point, with a search for lower states, in our DFT code, 2 runs (64 atoms): 60 to 110 s each on 8 vCPUs (Intel Xeon).", "r²SCAN single point of a reference in our DFT code, 2 runs (1 to 2 atoms): 2 to 13 s each on 8 vCPUs (AMD EPYC)."]}